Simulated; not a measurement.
{"formula": "Y2RhGe2", "space_group": "C2/m", "property": "orbital make-up of the electronic states", "method": {"name": "r²SCAN, with Löwdin's projections of the states", "program": "our DFT code", "known_error": "In our tests on 61 crystals, our DFT code and VASP agreed within 0.05 eV on a centre and 1 point on a share nine times in ten, but another choice of orbitals often changes a share by 10 to 60% of itself, and typically moves a centre by 0.1 eV, or by 0.3 for an early metal's d and 0.7 for a metal's p."}, "notes": ["Our DFT code projects the states on free atoms' orbitals, made orthogonal by Löwdin's method, and our own script averages over energy, so counts and shares are approximate.", "A shell's centre is the mean energy of the middle 80% of its filled states, over all its element's atoms, and its marks are the means around their 10% and 90% points. Its count includes its share of the bonds, so a formally empty shell has one too.", "Energies are from the Fermi level, and states are counted down to −12 eV, or −17 for Y 4d, Ge 4s and Ge 4p. A shell may have gaps between its marks, so its centre is a mean and needn't be a level. Weight in a distant band can pull a mark far out, and the centre too.", "Densities of states are of both spins, and are converged to about 5%, except beside narrow peaks and in dips. Those at the Fermi level are averaged over about 0.1 eV, so beside a steep edge they take in its tail.", "The rest of the states lies in shells that aren't named, such as most elements' outer s, or in no orbital, as between the atoms. Most metals' empty p shells aren't projected on, so their neighbours' counts and shares take in part of that weight.", "The d shell of Y is wide enough to take in part of the neighbours' states, so its weight in the filled states and at the Fermi level can be too high."], "values": {"filled_shells": {"Y 4d": {"electrons_per_atom": 2.0, "centre_eV": -2.42, "lower_mark_eV": -7.2, "upper_mark_eV": -0.4}, "Rh 4d": {"electrons_per_atom": 8.4, "centre_eV": -2.61, "lower_mark_eV": -4.1, "upper_mark_eV": -1.1}, "Ge 4s": {"electrons_per_atom": 1.3, "centre_eV": -8.95, "lower_mark_eV": -10.2, "upper_mark_eV": -5.4}, "Ge 4p": {"electrons_per_atom": 3.0, "centre_eV": -2.89, "lower_mark_eV": -5.2, "upper_mark_eV": -0.8}}, "states_at_the_fermi_level_per_eV_per_atom": 0.4, "mean_states_per_eV_per_atom_in_ranges_from_the_fermi_level": {"−1.5 to 0 eV": 0.6, "−0.3 to 0 eV": 0.47, "0 to 0.3 eV": 0.36, "0 to 1.5 eV": 0.49}, "shares_at_the_fermi_level_percent": {"Y 4d": 50, "Ge 4p": 23, "Rh 4d": 21, "Ge 4s": 1, "the rest": 5}, "states_at_the_fermi_level_per_eV_per_atom_of_its_element": {"Y 4d": 0.5, "Rh 4d": 0.42, "Ge 4s": 0.012, "Ge 4p": 0.23}}, "structure": {"cell": {"a": 10.497, "b": 4.288, "c": 10.301, "beta": 117.19}, "sites": [["Y", "4i", 0.0104, 0, 0.3318], ["Y", "4i", 0.1887, 0, 0.116], ["Rh", "4i", 0.2719, 0, 0.6577], ["Ge", "4i", 0.3549, 0, 0.4414], ["Ge", "4i", 0.4812, 0, 0.1163]], "relaxed_in": "r²SCAN", "starting_structure": "a calculated one from the Open Quantum Materials Database"}, "ground_state": {"method": "r²SCAN", "program": "our DFT code", "energy_above_hull_meV_per_atom": 0, "magnetic_order": "none"}, "notes_on_the_results": {"notes": ["Within 1.5 eV of the Fermi level the density of states, per eV and atom and averaged over about 0.1 eV, is highest (0.87) at −1.35 eV. Within 1.5 eV of the Fermi level it is lowest (0.23) at +1.15 eV."]}, "run_times": {"this_property": ["Our DFT code, r²SCAN single point with density of states (10 atoms, 9×9×9 k-mesh, 17×17×17 k-mesh for the density of states): 95 s on 16 vCPUs (AMD EPYC)."]}}